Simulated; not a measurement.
{"formula": "Li2BaPH", "space_group": "Cmcm", "property": "effective masses", "method": {"name": "r²SCAN without spin–orbit coupling or phonons, as the bare bands' conductivity masses, averaged over each edge's carriers at 300 K", "program": "The DFT code and BoltzTraP2 26.3.1", "known_error": "In our tests against HSE06 with spin–orbit coupling, r²SCAN's mean masses were 8% off for the electrons of 12 semiconductors and 13% off for the holes of nine, which were mostly too light."}, "notes": ["A carrier's mass is the harmonic mean over directions.", "The distance to the next band is the least at one k-point, among the states within 0.1 eV of the edge.", "Coordinates of k are in the reciprocal axes of the conventional cell.", "The remaining notes are on the crystal's structure and ground state.", "The gap in r²SCAN is typically 20 to 30% too narrow, by our tests."], "structure": {"cell": {"a": 4.284, "b": 11.548, "c": 7.193}, "sites": [["Li", "8f", 0, 0.1716, 0.0644], ["Ba", "4c", 0, 0.4346, 0.25], ["P", "4c", 0, 0.7141, 0.25], ["H", "4a", 0, 0, 0]], "relaxed_in": "r²SCAN", "starting_structure": "a calculated one from the Alexandria database"}, "values": {"electron_mass_mₑ": 0.48, "electron_masses_by_direction_mₑ": {"along a": 0.31, "along b": 0.6, "along c": 0.73}, "electron_density_of_states_mass_mₑ": 0.5, "effective_density_of_conduction_states_at_300_K_per_cm3": 8.8e+18, "conduction_bottom_at": "zone-boundary point k = (0, 1, 0)", "distance_to_the_next_conduction_band_eV": 0.34, "hole_mass_mₑ": 0.52, "hole_masses_by_direction_mₑ": {"along c": 0.28, "along a": 0.51, "along b": 4.4}, "hole_density_of_states_mass_mₑ": 0.87, "effective_density_of_valence_states_at_300_K_per_cm3": 2e+19, "valence_top_at": "zone-boundary point k = (0, 1, 0)", "distance_to_the_next_valence_band_eV": 0.06}, "ground_state": {"method": "r²SCAN", "program": "dft", "energy_above_hull_meV_per_atom": 0, "magnetic_order": "none"}, "run_times": {"this_property": ["r²SCAN single point with band energies (10 atoms, 48 k-points, bands at 60 k-points): 10 s on 4 vCPUs (Intel Xeon).", "r²SCAN single point with band energies, 5 runs (10 atoms, 48 k-points): from 8 s (bands at 204 k-points) to 13 s (bands at 250 k-points) on 16 vCPUs (Intel Xeon), summing to 50 s.", "BoltzTraP2, band interpolation and Boltzmann transport (10 atoms, 4 bands, 728 irreducible k-points): 33 s on 4 vCPUs (AMD EPYC).", "Together these used 16 vCPU-minutes."]}}